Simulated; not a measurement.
{"formula": "ZnAl2Se2S2", "space_group": "C2", "property": "Seebeck coefficient against doping and temperature", "of": {"carriers": "holes"}, "method": {"name": "Boltzmann equation at a constant relaxation time, on HSE06's bands with spin–orbit coupling, as our own script fitted them to its levels and r²SCAN's", "program": "The DFT code and BoltzTraP2 26.3.1", "known_error": "In our only tests with gaps over 1 eV in r²SCAN, on three oxides and TiCoSb, whose gaps reach 2.2 eV, it fell short of all 14 measured coefficients, typically by a third."}, "notes": ["BoltzTraP2 interpolated the bands from 531 k-points that symmetry leaves distinct, and misses further points near the edges by about 1 meV.", "Each mass is that of one parabolic band with as many holes and the same conductivity or Seebeck coefficient.", "While one sign of carrier conducts, the coefficient depends on how the relaxation time changes with energy, and not on its length. The second set of values has scattering in proportion to the density of states, which in doped crystals missed measurements by more, nearly always falling short, and sometimes had the wrong sign.", "The highest power factor is sought among the dopings of 10¹⁷ to 10²¹ per cm³ that give the coefficient the carriers' own sign, and leave the Fermi level within 0.5 eV of the gap.", "Doping only moves the Fermi level in the static crystal's bands, which is crude at 10²¹ per cm³. Phonon drag and polarons are left out, and whether the crystal can be so doped or so heated isn't calculated.", "The remaining notes are on the crystal's structure and ground state.", "The gap in r²SCAN is typically 20 to 30% too narrow, by our tests."], "caution": "Some of these results are doubtful; see the notes after them.", "values": {"net_doping_per_cm3": [1e+18, 1e+19, 1e+20, 1e+21], "seebeck_coefficient_microvolt_per_K": {"300 K": [633, 436, 249, 84], "600 K": [718, 520, 323, 131], "900 K": [755, 557, 359, 163]}, "seebeck_coefficient_with_scattering_by_density_of_states_microvolt_per_K": {"300 K": [537, 342, 169, 68], "600 K": [660, 463, 271, 102], "900 K": [712, 513, 317, 129]}, "seebeck_coefficient_by_axis_microvolt_per_K": {"best conducting": {"300 K": [636, 439, 251, 84], "600 K": [717, 519, 322, 128], "900 K": [749, 551, 353, 154]}, "second": {"300 K": [613, 417, 233, 82], "600 K": [719, 521, 326, 148], "900 K": [779, 581, 384, 199]}, "third": {"300 K": [603, 407, 226, 95], "600 K": [737, 539, 346, 179], "900 K": [820, 622, 426, 244]}}, "conductivity_over_relaxation_time_1e18_per_ohm_m_s": {"300 K": [0.027, 0.27, 2.6, 25], "600 K": [0.024, 0.24, 2.4, 22], "900 K": [0.021, 0.21, 2.1, 19]}, "conductivity_over_relaxation_time_by_axis_1e18_per_ohm_m_s": {"best conducting": {"300 K": [0.069, 0.69, 6.9, 67], "600 K": [0.064, 0.64, 6.4, 59], "900 K": [0.055, 0.55, 5.5, 49]}, "second": {"300 K": [0.0076, 0.076, 0.72, 6.0], "600 K": [0.0064, 0.064, 0.63, 5.8], "900 K": [0.0059, 0.059, 0.59, 5.6]}, "third": {"300 K": [0.0029, 0.029, 0.27, 2.2], "600 K": [0.0025, 0.025, 0.24, 2.4], "900 K": [0.0026, 0.026, 0.26, 2.7]}}, "fermi_level_below_the_valence_band_top_eV": {"300 K": [-0.11, -0.05, 0.01, 0.12], "600 K": [-0.3, -0.18, -0.05, 0.1], "900 K": [-0.5, -0.32, -0.14, 0.07]}, "conductivity_mass_in_electron_masses": {"300 K": [1.1, 1.1, 1.1, 1.1], "600 K": [1.2, 1.2, 1.2, 1.3], "900 K": [1.3, 1.3, 1.3, 1.5]}, "seebeck_mass_in_electron_masses": {"300 K": [2.9, 3.0, 3.1, 2.9], "600 K": [2.8, 2.8, 2.8, 2.5], "900 K": [2.5, 2.5, 2.5, 2.3]}, "highest_power_factor_over_relaxation_time_1e10_W_per_m_K2_s": {"300 K": 23, "600 K": 42, "900 K": 52}, "doping_at_that_power_factor_per_cm3": {"300 K": 4e+20, "600 K": 6e+20, "900 K": 8e+20}, "seebeck_coefficient_at_that_power_factor_microvolt_per_K": {"300 K": 144, "600 K": 175, "900 K": 182}, "gap_of_these_bands_eV": 3.49}, "structure": {"cell": {"a": 7.628, "b": 10.602, "c": 5.439, "beta": 134.18}, "sites": [["Zn", "2a", 0, 0, 0], ["Al", "2a", 0, 0.4998, 0], ["Al", "2b", 0, 0.7402, 0.5], ["Se", "4c", 0.2345, 0.3641, 0.4903], ["S", "4c", 0.2372, 0.624, 0.9884]], "relaxed_in": "r²SCAN", "starting_structure": "a calculated one from the Materials Project"}, "ground_state": {"method": "r²SCAN", "program": "dft", "energy_above_hull_meV_per_atom": 9, "magnetic_order": "none"}, "notes_on_the_results": {"notes": ["The bands are r²SCAN's, corrected by a fit to HSE06's own levels at 62 k-points. Near the edges the fit misses a point that is left out of it by about 2 meV, on average.", "The bands have a gap of 3.49 eV, against a gap of 3.00 eV in r²SCAN with spin–orbit coupling.", "Within 0.3 eV of their top, the valence bands have maxima at the zone-boundary point k = (0, 0, 0.5) (one valley), at Γ (one valley, 0.05 eV lower) and at Γ (one valley, 0.23 eV lower). Here k is in the reciprocal axes of the conventional cell. Valleys with a barrier of under 15 meV between them count as one.", "The values without an axis are for grains of all orientations side by side. In so low a symmetry the axes are the conductivity's principal ones, which are found anew at each doping and temperature. It can conduct under 5% as well along the third as it does at best, so the coefficient there is of little use.", "The remaining notes are on the crystal's structure and ground state.", "Learned potentials relaxed some other structures of this formula and put them higher, and DFT didn't calculate them, so one may still be lower."]}, "run_times": {"this_property": ["r²SCAN+SOC single point with band energies, 8 runs (7 atoms, 75 k-points): from 8 s (bands at 14 k-points) to 30 s (bands at 129 k-points) on 16 vCPUs (AMD EPYC), summing to 2.3 min.", "Gaussian-process model of a hybrid's correction to the bands, 3 runs: 4 s each on 4 vCPUs (AMD EPYC), summing to 12 s.", "HSE06+SOC single point with band energies, 2 runs (7 atoms, 32 k-points, light settings): 70 s (bands at 20 k-points) and 1.8 min (bands at 28 k-points) on 16 vCPUs (AMD EPYC).", "BoltzTraP2, band interpolation and Boltzmann transport (7 atoms, 16 bands, 531 irreducible k-points): 10 s on 4 vCPUs (AMD EPYC).", "BoltzTraP2, band interpolation and search for valleys (7 atoms, 16 bands, 531 irreducible k-points): 9 s on 4 vCPUs (AMD EPYC).", "Together these used 86 vCPU-minutes."]}}